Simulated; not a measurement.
{"formula": "Hf4AlC2Bi", "space_group": "P-6m2", "property": "plasma frequency and Fermi velocity", "method": {"name": "r²SCAN", "program": "The DFT code and BoltzTraP2 26.3.1", "known_error": "In our tests on 28 metals, its plasma frequencies missed the measured ones by 13% in the median and were mostly too high, most of all in the magnets Fe and FeSn, at 1.7 and 2.6 times the measured."}, "notes": ["BoltzTraP2 interpolated the bands from 735 irreducible k-points. The sums over the Fermi surface are at 300 K, without spin–orbit coupling. The plasma frequency is Drude's, unscreened. All electrons are taken to have one mean free path λ, which isn't calculated. Correlations that make electrons heavier are left out."], "values": {"plasma_frequency_eV": 4.41, "rms_fermi_velocity_1e5_m_per_s": 7.0, "resistivity_times_mean_free_path_1e-16_ohm_m2": 18.4, "lowest_plasma_frequency_eV": 1.66, "highest_plasma_frequency_eV": 5.27, "resistivity_times_mean_free_path_along_best_axis_1e-16_ohm_m2": 13.1, "resistivity_times_mean_free_path_along_worst_axis_1e-16_ohm_m2": 98.9}, "structure": {"cell": {"a": 3.342, "c": 14.312}, "sites": [["Hf", "2g", 0, 0, 0.3305], ["Hf", "2h", "1/3", "2/3", 0.1607], ["Al", "1a", 0, 0, 0], ["C", "2i", "2/3", "1/3", 0.2475], ["Bi", "1d", "1/3", "2/3", 0.5]], "relaxed_in": "r²SCAN", "starting_structure": "a calculated one from the Open Quantum Materials Database"}, "ground_state": {"method": "r²SCAN", "program": "dft", "energy_above_hull_meV_per_atom": 50, "magnetic_order": "none"}, "notes_on_the_results": {"notes": ["The plasma frequency is 5.27 eV in the ab plane and 1.66 along c, with a root mean square of 4.41. On their own k-mesh, these sums have 0.26 states per eV and atom at the Fermi level.", "The resistivity times λ is 13.1 × 10⁻¹⁶ Ω m² in the ab plane and 98.9 along c, with a harmonic mean of 18.4."]}, "run_times": {"this_property": ["r²SCAN single point with band energies, 2 runs (8 atoms, 432 k-points): 25 s (bands at 72 k-points) and 35 s (bands at 132 k-points) on 4 vCPUs (AMD EPYC).", "r²SCAN single point with band energies, 5 runs (8 atoms, 432 k-points): from 17 s (bands at 300 k-points) to 22 s (bands at 320 k-points) on 16 vCPUs (AMD EPYC), summing to 1.7 min.", "BoltzTraP2, band interpolation and Boltzmann transport, 4 runs (8 atoms, 7 bands): from 8 s (72 irreducible k-points) to 14 s (735 irreducible k-points) on 4 vCPUs (AMD EPYC), summing to 41 s.", "Together these used 34 vCPU-minutes."]}}